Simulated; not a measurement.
{"formula": "Ag4Au4In", "space_group": "I4/mmm", "property": "shifts of the vibrations at Γ with pressure", "method": {"name": "harmonic modes at Γ, from force constants by perturbation theory in r²SCAN, in cells with 2% less and more volume, with the shape and atoms relaxed", "program": "The DFT code, with our own scripts for the modes and their slopes", "known_error": "In our only test on a metal, Sb, the slope was nearly twice the measured one, while in 14 insulators without moments, half of 62 measured slopes, all under 10 cm⁻¹ per GPa, were met within 0.4."}, "notes": ["A Grüneisen parameter is −d ln ν/d ln V, and a slope is that times the frequency over the bulk modulus, both at zero pressure and 0 K.", "In our tests, two codes' Grüneisen parameters differed by up to 0.15 for lines above 170 cm⁻¹, and mostly by up to 0.4 for those from 90 to 150, and none under 90 was compared. For a line near 90 cm⁻¹ that pressure softens fast, they were −5.9 and −4.4.", "In our tests on 20 non-magnetic metals in r²SCAN, 1.5 times the k-points along each axis changed the highest line's Grüneisen parameter by 3% or less in 18, and by 10 and 14% in the other two.", "The k-points can move a metal's low modes far: in our tests a denser mesh raised one by half in one metal, and made a large imaginary one real in another.", "The values leave out spin–orbit coupling."], "caution": "Some of these results are doubtful; see the notes after them.", "structure": {"cell": {"a": 8.843, "c": 4.104}, "sites": [["Ag", "8i", 0.3363, 0, 0], ["Au", "8h", 0.3319, 0.3319, 0], ["In", "2a", 0, 0, 0]], "relaxed_in": "r²SCAN", "starting_structure": "a calculated one from the Alexandria database"}, "values": {"highest_mode_slope_cm-1_per_GPa": 3.5, "highest_mode_gruneisen_parameter": 2.9, "least_gruneisen_parameter_of_modes_from_50_cm-1": 2.7, "modes": [{"frequency_cm-1": 51, "symmetry": "B1u", "allowed_in": "neither Raman nor infrared", "gruneisen_parameter": 4.6, "slope_cm-1_per_GPa": 2.0, "kinetic_energy_and_motion": "Au 100%"}, {"frequency_cm-1": 60, "symmetry": "A2g", "allowed_in": "neither Raman nor infrared", "gruneisen_parameter": 3.1, "slope_cm-1_per_GPa": 1.6, "kinetic_energy_and_motion": "Au 100%"}, {"frequency_cm-1": 62, "symmetry": "Eu", "allowed_in": "infrared", "gruneisen_parameter": 4.5, "slope_cm-1_per_GPa": 2.4, "kinetic_energy_and_motion": "Au 75%, Ag 22%"}, {"frequency_cm-1": 71, "symmetry": "B1g", "allowed_in": "Raman", "gruneisen_parameter": 4.3, "slope_cm-1_per_GPa": 2.6, "kinetic_energy_and_motion": "Au 78%, Ag 22%"}, {"frequency_cm-1": 73, "symmetry": "B2g", "allowed_in": "Raman", "gruneisen_parameter": 2.8, "slope_cm-1_per_GPa": 1.7, "kinetic_energy_and_motion": "Au 84%, Ag 16%"}, {"frequency_cm-1": 78, "symmetry": "Eg", "allowed_in": "Raman", "gruneisen_parameter": 3.0, "slope_cm-1_per_GPa": 2.0, "kinetic_energy_and_motion": "Au 73%, Ag 27%"}, {"frequency_cm-1": 81, "symmetry": "A2u", "allowed_in": "infrared", "gruneisen_parameter": 3.3, "slope_cm-1_per_GPa": 2.2, "kinetic_energy_and_motion": "Ag 59%, In 28%"}, {"frequency_cm-1": 81, "symmetry": "Eu", "allowed_in": "infrared", "gruneisen_parameter": 2.8, "slope_cm-1_per_GPa": 1.9, "kinetic_energy_and_motion": "Ag 40%, In 34%, Au 26%"}, {"frequency_cm-1": 84, "symmetry": "A2g", "allowed_in": "neither Raman nor infrared", "gruneisen_parameter": 3.4, "slope_cm-1_per_GPa": 2.4, "kinetic_energy_and_motion": "Ag 100%"}, {"frequency_cm-1": 108, "symmetry": "A1g", "allowed_in": "Raman", "gruneisen_parameter": 3.3, "slope_cm-1_per_GPa": 3.0, "kinetic_energy_and_motion": "Au 99%"}, {"frequency_cm-1": 112, "symmetry": "A2u", "allowed_in": "infrared", "gruneisen_parameter": 3.6, "slope_cm-1_per_GPa": 3.4, "kinetic_energy_and_motion": "In 63%, Au 28%"}, {"frequency_cm-1": 116, "symmetry": "Eg", "allowed_in": "Raman", "gruneisen_parameter": 3.0, "slope_cm-1_per_GPa": 2.9, "kinetic_energy_and_motion": "Ag 73%, Au 27%"}, {"frequency_cm-1": 117, "symmetry": "B1g", "allowed_in": "Raman", "gruneisen_parameter": 3.1, "slope_cm-1_per_GPa": 3.1, "kinetic_energy_and_motion": "Ag 78%, Au 22%"}, {"frequency_cm-1": 124, "symmetry": "Eu", "allowed_in": "infrared", "gruneisen_parameter": 3.1, "slope_cm-1_per_GPa": 3.3, "kinetic_energy_and_motion": "Ag 74%, Au 25%"}, {"frequency_cm-1": 133, "symmetry": "Eu", "allowed_in": "infrared", "gruneisen_parameter": 2.7, "slope_cm-1_per_GPa": 3.0, "kinetic_energy_and_motion": "In 53%, Ag 32%"}, {"frequency_cm-1": 133, "symmetry": "B2u", "allowed_in": "neither Raman nor infrared", "gruneisen_parameter": 3.0, "slope_cm-1_per_GPa": 3.4, "kinetic_energy_and_motion": "Ag 100%"}, {"frequency_cm-1": 138, "symmetry": "B2g", "allowed_in": "Raman", "gruneisen_parameter": 2.8, "slope_cm-1_per_GPa": 3.2, "kinetic_energy_and_motion": "Ag 84%, Au 16%"}, {"frequency_cm-1": 140, "symmetry": "A1g", "allowed_in": "Raman", "gruneisen_parameter": 2.9, "slope_cm-1_per_GPa": 3.5, "kinetic_energy_and_motion": "Ag 99%"}], "bulk_modulus_GPa": 117, "percent_change_of_axes_for_1_percent_of_volume": {"a": 0.38, "c": 0.23}}, "ground_state": {"method": "r²SCAN", "program": "dft", "energy_above_hull_meV_per_atom": 20, "magnetic_order": "none"}, "notes_on_the_results": {"notes": ["If it's really a metal, free electrons largely hide the infrared lines.", "A separate calculation of its harmonic spectrum, by frozen waves, found no imaginary mode at its own wavevectors."]}, "run_times": {"this_property": ["r²SCAN relaxation in a fixed cell, 7 runs (9 atoms, 648 k-points): from 9 s to 15 s (both of those: 1 step) on 16 vCPUs (Intel Xeon), summing to 83 s.", "r²SCAN DFPT Γ-point phonons with their ground state, 3 runs (9 atoms, 648 k-points): 11 to 18 min each on 16 vCPUs (Intel Xeon), summing to 42 min.", "Together these used 12 vCPU-hours."]}}